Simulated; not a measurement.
{"formula": "LiPbCrCl6", "space_group": "P-31c", "property": "magnetic ordering temperature, exchange couplings and magnons", "method": {"name": "r²SCAN+U (U = 1 eV on Cr) fit to collinear orders' energies, with a classical Monte Carlo", "program": "The DFT code and UppASD 6.0.2", "known_error": "On oxides and fluorides with a U it was mostly too low, and came within a quarter of the measured ordering temperature for 7 of 9 in our first test but only 1 of 11 in a second, where it gave 0.1 to 2 times the measured one, and it was far too high for a ferromagnetic iodide."}, "notes": ["These values belong to the calculated collinear order, which may well not be the real one, and another order would have others.", "The couplings are from the energies of collinear orders, with the relaxed crystal held. 9 runs were made, in cells of up to 36 atoms. The k-meshes have 12 to 32 points.", "The model leaves out anisotropy, which can hold a collinear order against a small gain.", "The Curie–Weiss temperature is much rougher than an ordering temperature, and can have the wrong sign where couplings compete.", "A coupling's neighbours are the number of such pairs that an atom of its first site has, on average.", "With the same couplings, quantum spins S would have mean-field and Curie–Weiss temperatures (S + 1)/S times as large as these classical ones.", "With a U the couplings and magnons may still be too strong. Classical spins order too low, which can hide that in the temperature.", "The values leave out spin–orbit coupling.", "The remaining notes are on the crystal's structure and ground state.", "In our tests on five chlorides and bromides, the gap in r²SCAN with a U was up to 1.5 eV too narrow.", "r²SCAN+U can choose the wrong magnetic order, or give one to a crystal that really has none."], "caution": "Some of these results are doubtful; see the notes after them.", "values": {"neel_temperature_K": null, "mean_field_temperature_K": null, "curie_weiss_temperature_K": -3.1, "model_keeps_the_order": false, "magnon_bandwidth_meV": null, "mean_spins_with_what_they_induce_μB": {"Cr": 3.0}, "chief_couplings": [{"pair": "Cr–Cr", "distance_Å": 6.41, "neighbours": 6, "spins": "67% opposed", "J_meV": -0.12}, {"pair": "Cr–Cr", "distance_Å": 7.15, "neighbours": 6, "spins": "67% opposed", "J_meV": -0.02}]}, "structure": {"cell": {"a": 6.405, "c": 12.243}, "sites": [["Li", "2c", "1/3", "2/3", 0.25], ["Pb", "2b", 0, 0, 0], ["Cr", "2d", "2/3", "1/3", 0.25], ["Cl", "12i", 0.02, 0.377, 0.6388]], "relaxed_in": "r²SCAN+U (U = 1 eV on Cr)", "starting_structure": "a calculated one from the Alexandria database"}, "ground_state": {"method": "r²SCAN+U", "program": "dft", "energy_above_hull_meV_per_atom": 30, "magnetic_order": "antiferromagnetic"}, "notes_on_the_results": {"notes": ["They are fitted to E = −Σ J e·e over pairs of unit vectors, so a positive J favours parallel spins. There are 2 couplings, out to 7.2 Å, which take in those of longer bonds. The fit misses the energies by 0.01 meV per spin, where those energies span 0.53 meV per spin.", "All of one atom's couplings add up to: Cr +0.27 meV. In such a sum each counts as positive where it favours this order. In the model, parallel spins lie 0.53 meV per spin above this order, with the structure held.", "Cooled in UppASD, the model ends in a spiral or canted state, 0.04 meV per spin below this order. That gain is 23.5% of the cooled state's energy. In that state the Cr–Cr pairs at 6.41 Å that are parallel in this order have a mean cosine of −0.65, and the Cr–Cr pairs at 6.41 Å that are opposed in this order have a mean cosine of −0.42.", "In a classical Monte Carlo (UppASD) the cooled state orders at 0.39 K, against 1.3 K in mean field. Since that state isn't the collinear order that was calculated, neither of its temperatures is given as a value. In one direction its order has next to no stiffness, since its layers or chains are hardly coupled or since couplings cancel, and a lone layer or chain of such spins never quite orders. So the Monte Carlo's figure is only an estimate: the temperature at which the order spreads across the finite sample that was simulated, or across one of its layers. Whether and where the real crystal orders would depend on its anisotropy and on quantum fluctuations, which are left out."]}, "run_times": {"this_property": ["r²SCAN+U single point, 7 runs (36 atoms, spin-polarised): from 7 s (16 k-points) to 25 s (12 k-points) on 16 vCPUs, summing to 1.8 min.", "r²SCAN+U single point, 2 runs (18 atoms, 32 k-points, spin-polarised): 22 to 28 s each on 4 vCPUs (Intel Xeon).", "UppASD, classical Heisenberg Monte Carlo temperature scan with the model's ground state (4 spins and 24 couplings per cell, supercells of some thousands of spins): 27 s on 16 vCPUs (AMD EPYC).", "Together these used 40 vCPU-minutes."]}}